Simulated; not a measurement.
{"formula": "KErTe2", "space_group": "R-3m", "property": "surface energy and band edges", "of": {"face": "(1 0 -1 1)", "termination": "half a plane of K, with Te at 0.89 Å beneath it as cut"}, "method": {"name": "r²SCAN+rVV10 on a slab, with HSE06 for the band edges that are marked so", "program": "our DFT code", "known_error": "In our tests on ten faces, ionisation energies were on average 0.4 eV off in HSE06 and 0.8 in r²SCAN, and up to 1.1 and 1.7 too low (MgO), and seven faces' affinities 0.3 and 0.4 eV off on average, and up to 0.9 and 1.2; the surface energy is untested."}, "notes": ["The cut leaves half of one plane on each side, and a face that ends in a whole plane can have very different values.", "The cut breaks 8.3 K–Te (3.47 Å) and 5.5 Er–Te (3.06 Å) bonds per nm², for the two new faces together.", "The band edges leave out the 4f levels of Er, which may really lie in the gap and set the ionisation energy or the affinity.", "The slab is bare and stoichiometric. A learned potential (PET-OMat) chose its cut and starting positions, from which r²SCAN+rVV10 relaxed it, with its middle held. A reconstruction may have been missed.", "The remaining notes are on the crystal's structure and ground state.", "Er is calculated as trivalent, with its 4f electrons held in the core, so their moment and levels are left out. Its PAW file is pslibrary's, regenerated with an added f projector that was set by agreement with VASP.", "The gap in r²SCAN+rVV10 is typically 20 to 30% too narrow, by our tests.", "With spin–orbit coupling a gap in r²SCAN+rVV10 is usually too narrow, so it needn't be nearer the real one than the gap without.", "The ground state's values with spin–orbit coupling are our DFT code's without it, plus the changes that VASP finds in r²SCAN, since our DFT code can't add it with our PAW files that hold 4f electrons in the core."], "caution": "The crystal's structure or ground state is in some doubt; see the notes after the results.", "structure": {"cell": {"a": 4.42, "c": 24.286}, "sites": [["K", "3a", 0, 0, 0], ["Er", "3b", 0, 0, 0.5], ["Te", "6c", 0, 0, 0.2365]], "relaxed_in": "r²SCAN+rVV10", "starting_structure": "a measured one from the Crystallography Open Database", "slab": {"atoms": 48, "thickness_A": 22.7, "surface_cell": {"a": 8.49, "b": 8.84, "gamma": 74.9}}}, "values": {"surface_energy_J_per_m2": 0.56, "ionisation_energy_eV": 4.39, "electron_affinity_eV": 2.8, "ionisation_energy_hse06_eV": 4.56, "electron_affinity_hse06_eV": 2.62, "gap_at_face_eV": 1.58, "tensile_surface_stress_averaged_over_directions_N_per_m": 0.4, "outer_atoms_move_out_from_slab_middle_A": {"K": 0.06}}, "ground_state": {"method": "r²SCAN+rVV10", "program": "our DFT code", "energy_above_hull_meV_per_atom": 0, "magnetic_order_without_4f_moments": "none"}, "notes_on_the_results": {"notes": ["The values leave out spin–orbit coupling, which takes the crystal's gap from 1.58 to 1.27 eV, and can move both band edges.", "The remaining notes are on the crystal's structure and ground state.", "The ground state's band edges weren't searched for again with spin–orbit coupling, so its gap with that may be too wide."]}, "run_times": {"this_property": ["The learned potential PET-OMat, first guess at the structure, which DFT may not use (4 atoms): 9 s on 4 vCPUs (AMD EPYC).", "The learned potential PET-OMat, screening and relaxations of candidate slabs, 3 runs (at most 128 atoms): from 21 s (1 face) to 1.9 min (13 faces) on 16 vCPUs (AMD EPYC), summing to 2.9 min.", "Our DFT code, r²SCAN+rVV10 relaxation in a fixed cell, 2 runs (cell with vacuum): 25 s (16 atoms, 12 k-points, 5 steps) and 48 s (20 atoms, 8 k-points, 4 steps) on 4 vCPUs.", "Our DFT code, r²SCAN+rVV10 relaxation in a fixed cell, 4 runs (cell with vacuum): from 20 s (24 atoms, 12 k-points, 4 steps) to 96 s (48 atoms, 4 k-points, 5 steps) on 16 vCPUs, summing to 2.7 min.", "Our DFT code, r²SCAN+rVV10 single point, 8 runs: from 8 s (8 atoms, 45 k-points) to 44 s (16 atoms, 15 k-points, cell with vacuum) on 4 vCPUs, summing to 3.6 min.", "Our DFT code, r²SCAN+rVV10 single point, 4 runs (cell with vacuum): from 8 s (24 atoms, 15 k-points) to 31 s (48 atoms, 9 k-points) on 16 vCPUs, summing to 81 s.", "Our DFT code, r²SCAN+rVV10 single point with band energies, 3 runs (cell with vacuum): from 26 s (24 atoms, 15 k-points, bands at 26 k-points) to 51 s (48 atoms, 9 k-points, bands at 20 k-points) on 16 vCPUs (AMD EPYC), summing to 1.9 min.", "Our DFT code, r²SCAN+rVV10 single point with band energies, 2 runs (4 atoms, bands at 1 k-point): 6 s (50 k-points) and 7 s (75 k-points) on 4 vCPUs (Intel Xeon).", "Our DFT code, HSE06 single point with band energies (4 atoms, 75 k-points, bands at 1 k-point): 25 s on 16 vCPUs (Intel Xeon).", "Our DFT code, HSE06 single point, 3 runs (cell with vacuum): from 7.2 min (16 atoms, 6 k-points) to 1.9 h (32 atoms, 4 k-points) on 16 vCPUs (Intel Xeon), summing to 2.1 h.", "Together these used 37 vCPU-hours.", "These runs were for 3 cuts of its faces together."]}}